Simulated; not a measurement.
{"formula": "Ir3Si4", "space_group": "Pnma", "property": "relaxed structure and formation energy", "method": {"name": "r²SCAN", "program": "our DFT code", "known_error": "On alloys and other crystals with few anions or none in our tests, it missed measured formation enthalpies by 0.05 eV per atom and volumes by 1.5% on average."}, "notes": ["A learned potential took the relaxation's first steps, and DFT finished it. No distortion of lower symmetry was looked for, except any that an order of spins or orbitals brings, so the crystal may be unstable against one.", "The values with spin–orbit coupling rest on a further run, with no atom moved. All the others leave it out. In our tests on six compounds, our DFT code and VASP differed by 0.01 eV per atom on average in the coupling's effect on the formation energy.", "The hull is built from a list of measured and predicted phases of these elements, in the same method. Most of those were relaxed by a learned potential and then loosely by DFT, which in a few left the potential's cell as it was.", "In our tests the cohesive energies of 22 transition metals missed by 0.4 eV per atom on average, and a compound carries its elements' errors in proportion.", "The states at the Fermi level are averaged over about 0.1 eV.", "A label such as Ir1 counts that element's sites, in the structure's order.", "The formation energy is relative to fcc Ir and diamond Si.", "Our list of phases has no other structure of this formula, so none was compared."], "structure": {"cell": {"a": 18.9, "b": 3.7, "c": 5.808}, "sites": [["Ir", "4c", 0.0314, 0.25, 0.1964], ["Ir", "4c", 0.1762, 0.25, 0.0012], ["Ir", "4c", 0.3262, 0.25, 0.1069], ["Si", "4c", 0.1437, 0.25, 0.3885], ["Si", "4c", 0.2699, 0.25, 0.7175], ["Si", "4c", 0.4092, 0.25, 0.4227], ["Si", "4c", 0.4503, 0.25, 0.9737]], "relaxed_in": "r²SCAN", "before_relaxation": {"source": "a calculated one from the Materials Project", "space_group": "Pnma", "cell": {"a": 18.929, "b": 3.704, "c": 5.818}, "sites": [["Ir", "4c", 0.0313, 0.25, 0.1964], ["Ir", "4c", 0.1762, 0.25, 0.0005], ["Ir", "4c", 0.3262, 0.25, 0.1065], ["Si", "4c", 0.1436, 0.25, 0.3878], ["Si", "4c", 0.2698, 0.25, 0.7167], ["Si", "4c", 0.4091, 0.25, 0.4226], ["Si", "4c", 0.4503, 0.25, 0.9737]]}}, "values": {"formation_energy_eV_per_atom": -0.707, "energy_above_hull_meV_per_atom": 0, "cohesive_energy_eV_per_atom": 6.43, "band_gap_eV": 0.0, "states_at_fermi_level_per_eV_per_atom": 0.11, "unenhanced_sommerfeld_coefficient_mJ_per_K2_per_mol_of_atoms": 0.26, "density_g_per_cm3": 11.27, "volume_Å3_per_atom": 14.51, "magnetic_order": "none", "formation_energy_with_spin_orbit_eV_per_atom": -0.686, "band_gap_with_spin_orbit_eV": 0.0, "states_at_fermi_level_with_spin_orbit_per_eV_per_atom": 0.11, "dimensions_of_bonding": 3, "is_polar": false, "nearest_neighbours_Å": {"Ir–Si": 2.31}, "neighbours": {"Ir1": "7 Si at 2.40 to 2.69 Å and 1 Ir at 2.96 Å", "Ir2": "6 Si at 2.33 to 2.50 Å and 4 Ir (1 at 2.90, 2 at 2.94 and 1 at 2.96 Å)", "Ir3": "7 Si at 2.31 to 2.67 Å and 3 Ir (1 at 2.90 and 2 at 2.94 Å)", "Si1": "4 Ir (2 at 2.31, 1 at 2.33 and 1 at 2.40 Å) and 4 Si (2 at 2.61 and 2 at 2.66 Å)", "Si2": "6 Ir at 2.42 to 2.67 Å and 2 Si at 2.66 Å", "Si3": "6 Ir (2 at 2.41, 2 at 2.50 and 2 at 2.69 Å) and 1 Si at 2.72 Å", "Si4": "4 Ir (1 at 2.45, 1 at 2.47 and 2 at 2.48 Å) and 5 Si (2 at 2.61, 2 at 2.65 and 1 at 2.72 Å)"}, "lowest_mixture_of_other_formulas": [{"formula": "Ir4Si5", "space_group": "P2_1/m", "share_of_atoms": 0.771, "formation_energy_eV_per_atom": -0.716, "structure_is_from": "the Materials Project"}, {"formula": "Ir3Si5", "space_group": "P2_1/c", "share_of_atoms": 0.229, "formation_energy_eV_per_atom": -0.666, "structure_is_from": "the Materials Project"}], "energy_above_that_mixture_meV_per_atom": -2}, "measured": ["Measured: density 11.36 g/cm³ (Rh3Si4 type, powder, X-ray density)."], "notes_on_the_results": {"notes": ["The relaxed crystal is itself among the listed phases, one from the Materials Project, and the Materials Project or the COD lists a sample in its space group.", "No lower state came from starting with parallel spins."]}, "run_times": {"relaxation_and_ground_state": ["Our DFT code, r²SCAN single point (28 atoms, 24 k-points, spin-polarised): 38 s on 4 vCPUs (AMD EPYC).", "Our DFT code, r²SCAN single point, 4 runs (28 atoms): from 8 s (80 k-points, light settings) to 38 s (216 k-points) on 16 vCPUs (AMD EPYC), summing to 1.7 min.", "Our DFT code, r²SCAN relaxation (28 atoms, 120 k-points, 5 steps): 68 s on 16 vCPUs (AMD EPYC).", "Our DFT code, r²SCAN single point with band energies (28 atoms, 140 k-points, bands at 140 k-points): 43 s on 16 vCPUs (AMD EPYC).", "Our DFT code, r²SCAN single point with density of states (28 atoms, 72 k-points, 576-point k-mesh for the density of states): 30 s on 16 vCPUs (AMD EPYC).", "Our DFT code, r²SCAN+SOC single point with density of states (28 atoms, 72 k-points, 576-point k-mesh for the density of states): 16 min on 16 vCPUs (AMD EPYC).", "Together these used 5.3 vCPU-hours."]}}